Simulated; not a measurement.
{"formula": "La3GeSe2", "space_group": "Immm", "property": "electric field gradients and quadrupole couplings", "method": {"name": "r²SCAN+rVV10", "program": "dft", "known_error": "In our tests on 74 crystals, 83 quadrupole couplings of various elements lay typically 10% from the measured ones, and within 25% four times in five, though small ones can be far off."}, "notes": ["The gradients are for atoms at rest. Vzz is the tensor's principal value of largest size. A coupling is the size of eQVzz/h, for the isotope's tabulated quadrupole moment Q (Stone, IAEA, INDC(NDS)-0833, 2021). A site's number counts its element's sites in the structure's order."], "caution": "Some of these results are doubtful; see the notes after them.", "values": {"sites": {"La1": {"Vzz_1e21_V_per_m2": -10.8, "asymmetry": 0.05, "Vzz_axis": "along b (towards a neighbouring Ge)", "isotope": "139La", "quadrupole_coupling_size_MHz": 53.9, "highest_NQR_line_MHz": 11.5}, "La2": {"Vzz_1e21_V_per_m2": 4.51, "asymmetry": 0.23, "Vzz_axis": "along b (towards a neighbouring Se)", "isotope": "139La", "quadrupole_coupling_size_MHz": 22.5, "highest_NQR_line_MHz": 4.79}, "Ge": {"Vzz_1e21_V_per_m2": 2.59, "asymmetry": 0.61, "isotope": "73Ge", "quadrupole_coupling_size_MHz": 12.3, "highest_NQR_line_MHz": 1.98}, "Se": {"Vzz_1e21_V_per_m2": -1.36, "asymmetry": 0.79}}}, "structure": {"cell": {"a": 4.364, "b": 6.133, "c": 13.05}, "sites": [["La", "2a", 0, 0, 0], ["La", "4i", 0, 0, 0.3385], ["Ge", "2d", 0.5, 0, 0.5], ["Se", "4j", 0.5, 0, 0.1674]], "relaxed_in": "r²SCAN+rVV10", "starting_structure": "a calculated one from the Open Quantum Materials Database"}, "ground_state": {"method": "r²SCAN+rVV10", "program": "dft", "energy_above_hull_meV_per_atom": 0, "magnetic_order": "none"}, "notes_on_the_results": {"notes": ["At Ge and Se, a coarser mesh of k-points may change the gradient by up to a quarter, or by 0.04 × 10²¹ V/m² where it is small."]}, "run_times": {"this_property": ["r²SCAN+rVV10 single point with electric field gradients, 2 runs (6 atoms): 14 s (1,125 k-points) and 24 s (2,560 k-points) on 16 vCPUs (AMD EPYC)."]}}